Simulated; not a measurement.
{"material": "Pm-3m MgAu(110) on P4/nmm HfSiS(001)", "family": "joints between two conductors", "design": {"substrate": "HfSiS", "film": "MgAu", "fit": 1}, "method": "One abrupt interface between two stoichiometric slabs in vacuum, at 0 K, with the film strained to the substrate. Indices are on the axes of each space group's standard setting. Each crystal was relaxed beforehand in r²SCAN+rVV10 in VASP. The learned potential PET-MAD ranked its faces and endings, and with D3 chose the arrangement, and but for magnetic metals and some other magnets set the film's thinning and inner displacements and each slab's far face, which DFT holds as they are. r²SCAN+rVV10 in our DFT code (PAW, 480 eV, dipole correction) relaxed up to 6 Å on each side of the interface, and the same atoms of each slab alone, for up to three pairs of endings. The values are those of the pair with the highest work of separation less the cost of its two cuts, which is the potential's less what the bare slabs gain in DFT.", "check_against_measurements": {"summary": "The works were compared with published values for 30 pairs. The 6 pairs of solid elements, whose values rest on estimated surface energies, were 0.27 J/m² off (root mean square), but the 24 of a metal on a carbide, nitride or boride, mostly measured as liquid drops and then raised by 28% (the median by which the solid metals' calculated surface energies exceed their liquids' measured surface tensions), were 1.3 J/m² too high on average, and their differences hardly beat predicting none (1.15 against 1.26 J/m²). The work functions of 41 faces, nearly all of elements, were 0.31 eV off, and 0.11 eV too low on average. Works between other compounds, and the distance, are unchecked. About a fifth of the library was added after this comparison: most of its magnets, ordered alloys and semimetals, every crystal of over 24 atoms, and those with Pr, Nd or a noble gas.", "properties": {"work of separation": {"bar": "missed, with an error in a change of 1.18 J/m², against a bar of 0.45 and 1.44 for predicting no change", "least_change_taken_as_resolved": "1.45 J/m²"}, "contact potential": {"bar": "missed, with an error in a change of 0.41 eV, against a bar of 0.30 and 0.82 for predicting no change", "least_change_taken_as_resolved": "0.45 eV"}}}, "warnings": ["Nothing tests how far the two crystals would react in time, or whether this interface could be grown. Other faces, endings or oxygen contents can give very different values."], "caution": "Some of these results are doubtful; see the notes after them.", "substrate": {"formula": "HfSiS", "space_group": "P4/nmm", "lattice_lengths_A": [3.515, 3.515, 7.999], "face": "(001)", "cells_in_the_ending": 1, "outer_planes_before_relaxing": "S, Hf at 0.9 Å", "on_the_relaxed_bare_face": "each element's outermost atom lies at a depth of 0.0 Å for S, 1.0 Å for Hf and 3.1 Å for Si", "bare_work_function_eV": 4.75}, "film": {"formula": "MgAu", "space_group": "Pm-3m", "lattice_lengths_A": [3.253, 3.253, 3.253], "face": "(110)", "cells_in_the_ending": 1, "outer_planes_before_relaxing": "MgAu, MgAu at 2.3 Å", "on_the_relaxed_bare_face": "each element's outermost atom lies at a depth of 0.0 Å for Mg and 0.1 Å for Au", "note": "The lattice lengths are the unstrained crystal's, and the bare levels the strained film's.", "bare_work_function_eV": 4.22}, "fit": "5 cells of MgAu(110) on 6 of HfSiS(001), with [1-1-2] along [120], in 74.1 Å² and 122 atoms; the film is strained by +2.5% and −3.4% in the plane and +1.4% along its normal", "values": {"work_of_separation_J_per_m2": 0.7, "shortest_distance_across_A": 2.53, "contact_potential_eV": -0.53}, "standard_errors": {}, "definitions": {"work_of_separation_J_per_m2": "The energy to part the interface into two relaxed slabs, with the film still strained.", "shortest_distance_across_A": "The shortest distance between an atom of the substrate and one of the film.", "contact_potential_eV": "The film's work function less the substrate's, on the bare faces that join."}, "search": ["the learned potential PET-MAD, with D3's dispersion, relaxed 32 placings, and has a work of separation of 0.93 J/m² for this one", "HfSiS ends, before relaxing and in one cell of its face, in S, Hf at 0.9 Å", "MgAu ends, before relaxing and in one cell of its face, in MgAu, MgAu at 2.3 Å"], "other_endings": [], "bonding": "shortest distance across 2.53 Å (Mg–S, the film's atom first); contacts within 1.17 times their covalent radii and 0.7 Å of both atoms' shortest: Mg–S 5.4 per nm² at 2.53–2.86 Å, Au–S 1.3 per nm² at 2.59 Å, Mg–Hf 1.3 per nm² at 3.55 Å", "structure": {"cell_A": [[3.515, 7.03, 0.0], [-7.03, 7.03, 0.0], [0.0, 0.0, 40.32]], "symbols": "S Hf Si Si Hf S S Hf Si Si Hf S S Hf Si Si Hf S S Hf Si Si Hf S S Hf Si Si Hf S S Hf Si Si Hf S S Hf Si Si Hf S S Hf Si Si Hf S S Hf Si Si Hf S S Hf Si Si Hf S S Hf Si Si Hf S S Hf Si Si Hf S Mg Au Mg Au Mg Au Mg Au Mg Au Mg Au Mg Au Mg Au Mg Au Mg Au Mg Au Mg Au Mg Au Mg Au Mg Au Mg Au Mg Au Mg Au Mg Au Mg Au Mg Au Mg Au Mg Au Mg Au Mg Au", "substrate_atoms": 72, "positions_from_the_learned_potential_A": [[-1.76, 3.52, 7.19], [-3.51, 5.27, 8.17], [-0.0, 10.55, 10.28], [-1.76, 5.27, 10.28], [-1.76, 3.51, 12.4], [-3.51, 5.27, 13.29], [-1.76, 3.51, 15.23], [-3.51, 5.27, 16.11], [-3.51, 3.51, 18.24], [-1.76, 5.27, 18.25], [-1.75, 3.49, 20.35], [-3.49, 5.23, 21.31], [-1.76, 7.03, 7.19], [-3.51, 8.79, 8.17], [-3.52, 7.03, 10.28], [-1.76, 8.79, 10.28], [-1.76, 7.03, 12.4], [-3.51, 8.79, 13.29], [-1.76, 7.03, 15.23], [-3.51, 8.79, 16.11], [-3.52, 7.03, 18.25], [-1.76, 8.79, 18.24], [-1.76, 7.05, 20.35], [-3.52, 8.83, 21.38], [-1.76, 10.55, 7.19], [-3.51, 12.3, 8.17], [-3.52, 10.55, 10.28], [-1.76, 12.3, 10.28], [-1.76, 10.54, 12.4], [-3.51, 12.3, 13.29], [-1.76, 10.54, 15.23], [-3.51, 12.3, 16.11], [-3.52, 10.55, 18.24], [-1.76, 12.3, 18.24], [-1.76, 10.55, 20.32], [-3.52, 12.31, 21.33], [-5.27, 7.03, 7.19], [0.0, 1.76, 8.17], [3.51, 7.03, 10.28], [-5.27, 8.79, 10.28], [-5.27, 7.03, 12.4], [0.0, 1.76, 13.29], [-5.27, 7.03, 15.23], [0.0, 1.76, 16.11], [-7.02, 7.03, 18.24], [-5.27, 8.79, 18.26], [-5.28, 7.01, 20.36], [0.01, 1.71, 21.38], [1.76, 3.52, 7.19], [0.0, 5.27, 8.17], [-0.0, 3.52, 10.28], [1.76, 5.27, 10.28], [1.76, 3.51, 12.4], [0.0, 5.27, 13.29], [1.76, 3.51, 15.23], [0.0, 5.27, 16.11], [0.0, 3.51, 18.25], [1.75, 5.27, 18.24], [1.76, 3.53, 20.36], [-0.01, 5.31, 21.31], [1.76, 7.03, 7.19], [0.0, 8.79, 8.17], [-0.0, 7.03, 10.28], [1.76, 8.79, 10.28], [1.76, 7.03, 12.4], [-0.0, 8.79, 13.29], [1.76, 7.03, 15.23], [-0.0, 8.79, 16.11], [-0.01, 7.03, 18.23], [-1.75, 1.76, 18.24], [1.76, 7.03, 20.31], [-0.0, 8.79, 21.29], [-3.21, 4.47, 33.13], [-5.67, 5.88, 33.02], [-4.27, 6.59, 30.77], [-1.11, 10.8, 30.76], [-3.22, 4.48, 28.44], [-5.68, 5.88, 28.44], [-4.26, 6.57, 26.15], [-1.12, 10.8, 26.04], [-3.22, 4.47, 23.76], [-5.62, 5.94, 23.95], [-5.32, 8.69, 33.13], [-0.75, 3.07, 33.02], [0.65, 3.78, 30.77], [0.3, 0.96, 30.76], [-5.33, 8.7, 28.44], [-0.76, 3.07, 28.44], [0.66, 3.75, 26.16], [0.32, 0.99, 26.06], [-5.32, 8.69, 23.65], [-0.85, 3.07, 23.98], [-0.4, 5.88, 33.13], [-2.86, 7.29, 33.02], [-1.46, 7.99, 30.77], [-1.81, 5.18, 30.76], [-0.41, 5.88, 28.44], [-2.87, 7.29, 28.44], [-1.43, 7.98, 26.17], [-1.81, 5.16, 26.13], [-0.39, 5.85, 23.78], [-2.76, 7.26, 23.98], [-2.51, 10.1, 33.13], [2.06, 4.47, 33.02], [-3.57, 12.21, 30.77], [-3.92, 9.4, 30.76], [-2.51, 10.1, 28.44], [2.06, 4.48, 28.44], [-3.55, 12.2, 26.14], [-3.91, 9.35, 26.08], [-2.55, 10.08, 23.78], [2.03, 4.4, 23.97], [2.41, 7.29, 33.13], [-0.05, 8.69, 33.02], [-2.16, 2.37, 30.77], [1.0, 6.59, 30.76], [2.41, 7.29, 28.44], [-0.05, 8.7, 28.44], [-2.18, 2.34, 26.17], [1.03, 6.54, 26.05], [2.46, 7.28, 23.78], [-0.05, 8.67, 23.94]], "relaxed_positions_A": [[-1.76, 3.52, 7.19], [-3.51, 5.27, 8.17], [-0.0, 10.55, 10.28], [-1.76, 5.27, 10.28], [-1.76, 3.51, 12.4], [-3.51, 5.27, 13.29], [-1.76, 3.51, 15.23], [-3.51, 5.27, 16.11], [-3.51, 3.51, 18.26], [-1.76, 5.27, 18.27], [-1.75, 3.51, 20.39], [-3.5, 5.23, 21.34], [-1.76, 7.03, 7.19], [-3.51, 8.79, 8.17], [-3.52, 7.03, 10.28], [-1.76, 8.79, 10.28], [-1.76, 7.03, 12.4], [-3.51, 8.79, 13.29], [-1.76, 7.03, 15.23], [-3.51, 8.79, 16.11], [-3.52, 7.03, 18.28], [-1.76, 8.78, 18.27], [-1.76, 7.03, 20.38], [-3.49, 8.84, 21.44], [-1.76, 10.55, 7.19], [-3.51, 12.3, 8.17], [-3.52, 10.55, 10.28], [-1.76, 12.3, 10.28], [-1.76, 10.54, 12.4], [-3.51, 12.3, 13.29], [-1.76, 10.54, 15.23], [-3.51, 12.3, 16.11], [-3.52, 10.54, 18.27], [-1.76, 12.3, 18.26], [-1.76, 10.55, 20.35], [-3.52, 12.31, 21.36], [-5.27, 7.03, 7.19], [0.0, 1.76, 8.17], [3.51, 7.03, 10.28], [-5.27, 8.79, 10.28], [-5.27, 7.03, 12.4], [0.0, 1.76, 13.29], [-5.27, 7.03, 15.23], [0.0, 1.76, 16.11], [-7.02, 7.03, 18.27], [-5.27, 8.79, 18.29], [-5.28, 7.01, 20.39], [-0.01, 1.7, 21.44], [1.76, 3.52, 7.19], [0.0, 5.27, 8.17], [-0.0, 3.52, 10.28], [1.76, 5.27, 10.28], [1.76, 3.51, 12.4], [0.0, 5.27, 13.29], [1.76, 3.51, 15.23], [0.0, 5.27, 16.11], [0.01, 3.51, 18.28], [1.76, 5.27, 18.26], [1.77, 3.53, 20.4], [-0.01, 5.31, 21.34], [1.76, 7.03, 7.19], [0.0, 8.79, 8.17], [-0.0, 7.03, 10.28], [1.76, 8.79, 10.28], [1.76, 7.03, 12.4], [0.0, 8.79, 13.29], [1.76, 7.03, 15.23], [0.0, 8.79, 16.11], [-0.01, 7.03, 18.26], [-1.75, 1.76, 18.27], [1.76, 7.03, 20.35], [-0.0, 8.78, 21.33], [-3.21, 4.47, 33.18], [-5.67, 5.87, 33.06], [-4.27, 6.58, 30.82], [-1.11, 10.8, 30.81], [-3.22, 4.47, 28.49], [-5.68, 5.88, 28.49], [-4.27, 6.59, 26.2], [-1.11, 10.82, 26.08], [-3.23, 4.5, 23.77], [-5.63, 5.96, 23.95], [-5.32, 8.69, 33.18], [-0.75, 3.06, 33.06], [0.65, 3.77, 30.82], [0.3, 0.96, 30.81], [-5.33, 8.69, 28.49], [-0.76, 3.07, 28.49], [0.65, 3.75, 26.2], [0.29, 0.99, 26.13], [-5.33, 8.7, 23.73], [-0.86, 3.09, 23.98], [-0.4, 5.88, 33.18], [-2.86, 7.28, 33.06], [-1.46, 7.99, 30.82], [-1.81, 5.17, 30.81], [-0.41, 5.88, 28.49], [-2.87, 7.28, 28.49], [-1.43, 7.99, 26.2], [-1.82, 5.17, 26.19], [-0.39, 5.84, 23.79], [-2.77, 7.26, 23.99], [-2.51, 10.09, 33.18], [2.06, 4.47, 33.06], [-3.57, 12.21, 30.82], [-3.92, 9.39, 30.81], [-2.51, 10.1, 28.49], [2.06, 4.47, 28.49], [-3.56, 12.2, 26.18], [-3.9, 9.36, 26.14], [-2.56, 10.1, 23.8], [2.02, 4.38, 23.96], [2.41, 7.28, 33.18], [-0.05, 8.69, 33.06], [-2.16, 2.36, 30.82], [1.0, 6.58, 30.81], [2.41, 7.28, 28.49], [-0.05, 8.69, 28.49], [-2.19, 2.34, 26.2], [1.01, 6.53, 26.1], [2.46, 7.27, 23.83], [-0.05, 8.67, 23.92]], "largest_force_eV_per_A": 0.014}, "notes_on_the_results": {"warnings": ["HfSiS has few states at its Fermi level, which its faces, strain or doping can therefore move, and it's calculated without spin–orbit coupling."]}, "run_times": ["structure search with the learned potential PET-MAD and D3 (122 atoms): 103 s on 16 vCPUs (AMD EPYC).", "r²SCAN+rVV10 relaxation of a slab in our DFT code, 3 runs (50 to 122 atoms): 28 to 247 s each on 16 vCPUs (AMD EPYC, Intel Xeon).", "r²SCAN+rVV10 single point of a slab in our DFT code (122 atoms): 410 s on 60 vCPUs (AMD EPYC).", "r²SCAN+rVV10 single point of a slab in our DFT code, 2 runs (50 to 72 atoms): 85 to 115 s each on 16 vCPUs (AMD EPYC)."]}